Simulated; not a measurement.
{"formula": "MoIr", "space_group": "P4/mmm", "property": "plasma frequency and Fermi velocity", "method": {"name": "r²SCAN", "program": "The DFT code and BoltzTraP2 26.3.1", "known_error": "In our tests on 28 metals, its plasma frequencies missed the measured ones by 13% in the median and were mostly too high, most of all in the magnets Fe and FeSn, at 1.7 and 2.6 times the measured."}, "notes": ["BoltzTraP2 interpolated the bands from 585 irreducible k-points. The sums over the Fermi surface are at 300 K, without spin–orbit coupling. The plasma frequency is Drude's, unscreened. All electrons are taken to have one mean free path λ, which isn't calculated. Correlations that make electrons heavier are left out."], "structure": {"cell": {"a": 2.751, "c": 3.897}, "sites": [["Mo", "1a", 0, 0, 0], ["Ir", "1d", 0.5, 0.5, 0.5]], "relaxed_in": "r²SCAN", "starting_structure": "a calculated one from the Alexandria database"}, "values": {"plasma_frequency_eV": 7.57, "rms_fermi_velocity_1e5_m_per_s": 8.49, "resistivity_times_mean_free_path_1e-16_ohm_m2": 7.57, "lowest_plasma_frequency_eV": 7.06, "highest_plasma_frequency_eV": 7.81, "resistivity_times_mean_free_path_along_best_axis_1e-16_ohm_m2": 7.03, "resistivity_times_mean_free_path_along_worst_axis_1e-16_ohm_m2": 8.94}, "ground_state": {"method": "r²SCAN", "program": "dft", "energy_above_hull_meV_per_atom": 22, "magnetic_order": "none"}, "notes_on_the_results": {"notes": ["The plasma frequency is 7.81 eV in the ab plane and 7.06 along c, with a root mean square of 7.57. On their own k-mesh, these sums have 0.45 states per eV and atom at the Fermi level.", "The resistivity times λ is 7.03 × 10⁻¹⁶ Ω m² in the ab plane and 8.94 along c, with a harmonic mean of 7.57.", "The remaining notes are on the crystal's structure and ground state.", "The crystal lies 22 meV per atom above another structure of this formula, a measured one (COD 1523679) in space group Pmma."]}, "run_times": {"this_property": ["r²SCAN single point with band energies, 3 runs (2 atoms, 1,372 k-points): from 4 s (bands at 224 k-points) to 4 s (bands at 320 k-points) on 4 vCPUs (AMD EPYC), summing to 12 s.", "BoltzTraP2, band interpolation and Boltzmann transport, 2 runs (2 atoms, 6 bands): 11 s (585 irreducible k-points) and 12 s (224 irreducible k-points) on 4 vCPUs (AMD EPYC).", "Together these used 2.3 vCPU-minutes."]}}